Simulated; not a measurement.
{"material": "amorphous Si₆₇La₃₃ oxynitride with 55% N", "family": "silicate glasses and oxynitrides", "design": {"base": "Si", "second": "La", "second_percent": 33, "third": null, "third_percent": 0, "fourth": null, "fourth_percent": 0, "nitrogen": 55}, "nominal_atomic_percent": {"La": 13.53, "N": 32.45, "O": 26.55, "Si": 27.47}, "method": "One cell of this glass, which learned potentials quenched from the melt and DFT then relaxed. One cell's values scatter about the glass's. Springs kept the hot anions from pairing. So fast a quench leaves more disorder than a real glass has, and the composition may really crystallise or unmix. VASP then calculated the cells in r²SCAN+rVV10 at one k-point, without spin. A cell counts as relaxed if no force is over 0.15 eV/Å. A learned potential proposes how the ions follow a strain or a field, and directions in which it slides are pinned. That can leave one cell's modulus a fifth too high. The moduli are Voigt's averages, an upper bound. Neighbours are counted within 1.32 times the cation's usual distance to its three nearest anions, and their means are over the cations. The mean bond length averages each kind of bond's median. The formation energy is from the elements' crystals and molecules, whose runs had their own cutoff and k-meshes, with no correction. The electrons' responses are plain r²SCAN's. The spectrum is of independent electrons on a finer mesh, with the empty bands raised by HSE06's shift. Tauc's line is fitted where α is 30,000 to 200,000 per cm, and no gap is given where it ends well below the cells' lowest transitions. The index is at 633 nm, from ε∞ in a finite field, with that spectrum's dispersion.", "check_against_measurements": {"summary": "Against measurements on dense films and bulk glasses of oxides and oxynitrides, this method's mean error, and its root-mean-square error in a change, were: density 1% low and 5% (45 cases); Young's modulus 18% low and 21% (29 cases); index 1% high and 3% (34 cases); dielectric constant κ 3% low and 37% (76 cases); Tauc gap 13% low and 23% (31 cases, and 1 with no value). Over amorphous materials of all sorts, they were 1% high and 2% for 50 bond lengths, and 1% high and 13% for 53 coordination numbers. No formation energy or thermal conductivity was compared.", "properties": {"density": {"bar": "met", "least_change_taken_as_resolved": "12%"}, "Young's modulus": {"bar": "missed, with an error in a change of 21% (23% among films), against a bar of 11% and 64% for predicting no change", "least_change_taken_as_resolved": "26%"}, "refractive index": {"bar": "missed, with an error in a change of 4.1% among films, against a bar of 3.5% and 19% for predicting no change", "least_change_taken_as_resolved": "7%"}, "dielectric constant κ": {"bar": "missed, with an error in a change of 37% (45% among films), against a bar of 15% and 90% for predicting no change", "least_change_taken_as_resolved": "45%"}, "Tauc gap": {"bar": "missed, with an error in a change of 23%, against a bar of 9% and 39% for predicting no change", "least_change_taken_as_resolved": "26%"}, "mean bond length": {"bar": "missed, with an error in a change of 2.7% among films, against a bar of 2% and 22% for predicting no change", "least_change_taken_as_resolved": "4%"}, "mean coordination number": {"bar": "missed, with an error in a change of 13% (15% among films), against a bar of 10% and 69% for predicting no change", "least_change_taken_as_resolved": "17%"}}}, "atoms_in_the_cell": {"La": 14, "N": 32, "O": 27, "Si": 27}, "density_g_per_cm3": 4.253, "youngs_modulus_gpa": 95.582, "mean_coordination": 4.829, "mean_bond_length_angstrom": 2.1, "formation_energy_ev_per_atom": -2.17, "bulk_modulus_gpa": 100.598, "shear_modulus_gpa": 35.621, "hse06_gap_between_levels_at_gamma_ev": 0.195, "failures": ["It gave no response to a field. Its gap in r²SCAN is under 0.25 eV, which is too narrow for a finite field."], "structure_from_the_learned_potential": {"cubic_cell_side_angstrom": 11.19, "positions_angstrom": {"La": [[4.677, 8.999, 5.916], [8.562, 0.689, 2.954], [6.012, 6.198, 0.383], [1.956, 7.854, 8.069], [8.708, 4.394, 8.96], [5.242, 10.293, 0.798], [1.284, 5.578, 11.029], [0.768, 3.86, 7.882], [5.982, 5.309, 4.317], [0.242, 3.137, 3.452], [3.992, 0.667, 8.483], [4.288, 4.28, 7.544], [8.895, 8.431, 8.623], [9.527, 0.582, 6.452]], "N": [[2.176, 4.456, 2.795], [5.015, 4.135, 2.338], [2.549, 10.853, 3.831], [7.241, 9.56, 2.045], [8.481, 8.129, 11.149], [7.343, 1.172, 5.097], [5.158, 1.9, 0.693], [0.125, 3.713, 10.207], [3.594, 6.239, 1.18], [8.279, 7.304, 3.675], [3.781, 9.185, 8.244], [9.665, 3.075, 1.353], [2.648, 1.529, 1.842], [9.115, 9.049, 6.037], [3.842, 9.006, 2.249], [2.799, 2.453, 7.376], [6.432, 8.296, 8.168], [1.128, 8.575, 2.936], [6.644, 8.876, 4.707], [2.99, 6.815, 3.98], [7.191, 3.881, 11.09], [4.827, 1.507, 3.611], [1.201, 4.862, 5.356], [2.725, 1.047, 10.553], [0.193, 7.387, 5.294], [9.816, 6.249, 9.777], [5.694, 7.139, 2.611], [0.23, 7.919, 0.119], [1.495, 10.248, 1.163], [2.105, 2.113, 4.604], [2.275, 8.898, 5.652], [7.218, 2.451, 2.352]], "O": [[8.778, 10.848, 8.741], [3.151, 3.771, 0.337], [3.888, 4.54, 5.128], [7.923, 5.064, 2.263], [9.976, 6.35, 1.547], [10.077, 1.448, 4.301], [10.094, 5.327, 4.006], [5.745, 2.704, 6.164], [0.134, 10.26, 5.369], [9.99, 9.627, 1.757], [7.675, 6.823, 6.364], [8.408, 10.947, 0.199], [5.075, 6.513, 6.562], [5.105, 8.138, 10.605], [5.067, 2.909, 9.392], [7.034, 1.405, 9.912], [2.226, 5.591, 8.794], [7.693, 4.066, 5.046], [4.819, 0.201, 6.091], [0.321, 1.807, 6.74], [9.51, 1.841, 10.034], [8.395, 2.639, 7.184], [10.234, 5.295, 6.832], [6.602, 5.502, 8.446], [11.139, 8.868, 7.639], [0.187, 1.305, 0.581], [5.568, 10.452, 9.719]], "Si": [[8.054, 3.581, 1.411], [8.44, 0.613, 9.981], [6.868, 8.29, 3.131], [10.946, 5.722, 5.444], [5.554, 2.524, 2.328], [2.565, 5.089, 4.351], [5.623, 1.265, 5.18], [10.523, 2.581, 11.155], [1.888, 1.611, 6.205], [1.809, 10.542, 5.373], [3.501, 4.629, 1.774], [1.641, 7.844, 4.401], [3.94, 7.328, 2.475], [9.876, 7.132, 0.02], [8.537, 9.456, 0.953], [9.111, 6.046, 2.893], [6.148, 2.611, 10.577], [0.317, 8.992, 1.427], [10.767, 8.827, 6.034], [2.368, 9.728, 2.56], [1.659, 0.64, 0.653], [3.058, 1.283, 3.504], [3.472, 2.148, 0.424], [6.413, 6.778, 7.455], [8.02, 8.063, 5.268], [7.443, 2.739, 5.874], [5.201, 8.938, 9.167]]}}, "structure_relaxed_by_dft": {"cubic_cell_side_angstrom": 11.184, "positions_angstrom": {"La": [[4.711, 9.086, 5.923], [8.535, 0.619, 2.935], [6.079, 6.21, 0.365], [2.043, 7.843, 8.002], [8.629, 4.326, 8.969], [5.193, 10.305, 0.821], [1.365, 5.648, 11.019], [0.723, 3.877, 7.89], [6.004, 5.293, 4.35], [0.127, 3.116, 3.426], [4.078, 0.704, 8.485], [4.265, 4.332, 7.563], [8.924, 8.407, 8.64], [9.503, 0.548, 6.446]], "N": [[2.248, 4.338, 2.845], [5.053, 4.131, 2.328], [2.478, 10.898, 3.784], [7.191, 9.532, 2.03], [8.434, 8.049, 11.167], [7.365, 1.179, 5.105], [5.183, 1.89, 0.666], [0.13, 3.75, 10.238], [3.54, 6.213, 1.21], [8.264, 7.287, 3.684], [3.801, 9.26, 8.263], [9.674, 3.115, 1.366], [2.702, 1.497, 1.809], [9.099, 9.003, 6.072], [3.811, 8.989, 2.3], [2.787, 2.459, 7.381], [6.459, 8.331, 8.184], [1.08, 8.589, 2.926], [6.639, 8.872, 4.704], [2.912, 6.758, 3.948], [7.192, 3.883, 11.09], [4.841, 1.523, 3.599], [1.184, 4.813, 5.369], [2.729, 1.047, 10.518], [0.2, 7.372, 5.293], [9.752, 6.152, 9.851], [5.664, 7.104, 2.636], [0.195, 7.901, 0.107], [1.477, 10.239, 1.129], [2.108, 2.122, 4.576], [2.313, 8.913, 5.583], [7.24, 2.419, 2.336]], "O": [[8.796, 10.84, 8.72], [3.161, 3.763, 0.339], [3.898, 4.535, 5.165], [7.912, 5.063, 2.258], [9.995, 6.336, 1.595], [10.104, 1.386, 4.241], [10.098, 5.307, 4.018], [5.793, 2.785, 6.113], [0.121, 10.238, 5.403], [9.944, 9.635, 1.708], [7.596, 6.788, 6.348], [8.325, 10.918, 0.161], [4.986, 6.572, 6.637], [5.092, 8.12, 10.602], [5.057, 2.955, 9.399], [7.046, 1.458, 9.809], [2.275, 5.578, 8.756], [7.782, 4.071, 4.99], [4.819, 0.28, 6.083], [0.301, 1.824, 6.705], [9.52, 1.825, 10.063], [8.439, 2.647, 7.16], [10.224, 5.33, 6.849], [6.563, 5.527, 8.481], [11.162, 8.822, 7.653], [0.224, 1.359, 0.62], [5.609, 10.459, 9.771]], "Si": [[8.05, 3.583, 1.414], [8.422, 0.613, 9.955], [6.839, 8.263, 3.13], [10.943, 5.711, 5.451], [5.582, 2.518, 2.304], [2.564, 5.046, 4.397], [5.649, 1.322, 5.169], [10.518, 2.594, 11.174], [1.874, 1.668, 6.204], [1.778, 10.528, 5.315], [3.542, 4.601, 1.772], [1.615, 7.834, 4.377], [3.926, 7.305, 2.495], [9.853, 7.081, 0.076], [8.475, 9.424, 0.927], [9.096, 6.027, 2.917], [6.156, 2.621, 10.558], [0.284, 8.992, 1.401], [10.749, 8.786, 6.057], [2.331, 9.72, 2.541], [1.676, 0.641, 0.633], [3.092, 1.295, 3.464], [3.497, 2.143, 0.383], [6.368, 6.811, 7.483], [7.995, 8.033, 5.277], [7.495, 2.762, 5.84], [5.22, 8.961, 9.183]]}}, "run_times": ["melt and quench on the learned potential PET-MAD-S 1.6 (with VASP's single points, to correct its pressure), 6 runs (100 to 105 atoms): 3,263 to 3,988 s each on 4 vCPUs (Intel Xeon).", "r²SCAN+rVV10 relaxation in VASP, 6 runs (100 to 105 atoms): 501 to 18,382 s each on 16 vCPUs (AMD EPYC, Intel Xeon).", "r²SCAN response to a field in VASP, 3 runs (100 to 105 atoms): 1,662 to 3,136 s each on 16 vCPUs (AMD EPYC, Intel Xeon).", "r²SCAN+rVV10 force constants in VASP, 3 runs (100 to 105 atoms): 561 to 1,096 s each on 16 vCPUs (AMD EPYC).", "r²SCAN+rVV10 elastic constants in VASP, 6 runs (100 to 105 atoms): 930 to 5,457 s each on 16 vCPUs (AMD EPYC, Intel Xeon).", "HSE06 levels in VASP, 4 runs (100 to 105 atoms): 200 to 1,364 s each on 16 vCPUs (AMD EPYC).", "r²SCAN optical spectrum in VASP, 4 runs (100 to 105 atoms): 705 to 2,681 s each on 16 vCPUs (AMD EPYC).", "r²SCAN response to a field in VASP, with no result: 292 s on 16 vCPUs (Intel Xeon)."]}